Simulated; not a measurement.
{"formula": "SrNpIrO6", "space_group": "P-31c", "property": "Mössbauer parameters", "of": {"nucleus": "193Ir"}, "method": {"name": "r²SCAN", "program": "dft", "known_error": "These runs use the DFT code's usual PAW data, as the ground state did."}, "notes": ["The hyperfine field rests on the calculated magnetic order, leaves out its orbital and dipolar parts, which can be as large, and isn't given as a value. It has hardly been tested at this nucleus, and may be several times off.", "Spin–orbit coupling is left out, which can move the gradients at and beside Np and Ir. In our tests it moved some heavy elements' by next to nothing, and Bi's in Bi₂Se₃ by over half.", "The gradients are those of the magnetic state, whose order, uneven filling of the orbitals or slight distortion can give a site a gradient or an asymmetry that the structure's symmetry forbids.", "The gradient at Ir depends on how its open d shell is filled, which spin–orbit coupling, left out here, can change. In our tests on four salts of Fe with nearly degenerate d orbitals, the splittings were mostly 1.6 to 3 times too large.", "The remaining notes are on the crystal's structure and ground state.", "The ground state's moments on neptunium are the spins alone, without the orbital moments that spin–orbit coupling brings. The real moments on neptunium, and their order, may be quite different, or they may vanish.", "The magnetic orders were compared without spin–orbit coupling, which is strong on Ir, and can change which is lowest.", "r²SCAN+U can choose the wrong magnetic order, or give one to a crystal that really has none."], "caution": "The crystal's structure or ground state is in some doubt; see the notes after the results.", "structure": {"cell": {"a": 5.308, "c": 11.073}, "sites": [["Sr", "2b", 0, 0, 0], ["Np", "2c", "1/3", "2/3", 0.25], ["Ir", "2d", "2/3", "1/3", 0.25], ["O", "12i", 0.0129, 0.3656, 0.6479]], "relaxed_in": "r²SCAN+U (U = 1 eV on Np)", "starting_structure": "a calculated one from the Alexandria database"}, "values": {"sites": {"Ir": {"isomer_shift_mm_per_s": -0.98, "quadrupole_splitting_mm_per_s": -4.14, "Vzz_1e21_V_per_m2": -26.8, "asymmetry": 0.16, "Vzz_axis": "at 77° to its shortest bond (to O)", "contact_hyperfine_field_T": null}}}, "ground_state": {"method": "r²SCAN+U", "program": "dft", "energy_above_hull_meV_per_atom": 110, "magnetic_order": "antiferromagnetic"}, "notes_on_the_results": {"notes": ["The parameters are for atoms at rest. Velocities are for the γ ray of 73 keV. They are calculated without the U, on the structure and in the magnetic order that r²SCAN+U gave. The splitting has the sign of eQVzz, for the ground level's tabulated quadrupole moment Q of +751 mb (Stone, IAEA, INDC(NDS)-0833, 2021).", "At Ir the calculation gives a contact hyperfine field of size 37.7 T.", "By Löwdin's projections in the DFT code, Ir's d orbitals hold 6.96 electrons, and dxy + dx²−y² − (dxz + dyz)/2 − dz² is −0.43, with z along the axis of Vzz. These counts move charge from anions to cations, so they compare only between sites with like neighbours, and to about 0.03 electron. A positive imbalance makes Vzz more positive, but uneven p orbitals, which aren't counted, often outweigh it.", "The isomer shift is against Ir metal, from the density at the nucleus by a straight line that is fitted to the measured shifts of 7 sites. So few sites make the known error itself unsure, and five of them are complex ions, which we calculated in salts of our own choice.", "The remaining notes are on the crystal's structure and ground state.", "In its magnetic order, a distortion strains the crystal by up to 1.0% and shifts atoms by up to 0.05 Å, which is averaged out in the structure that is given.", "The electrons with a U may settle in several states, and this is the lowest that a search found in this cell.", "The crystal has moments on Ir, which has no U, and in our tests on such compounds the gap in r²SCAN+U was typically a third of HSE06's.", "We don't give the band gap with spin–orbit coupling, which is in doubt."]}, "run_times": {"this_property": ["r²SCAN single point with electric field gradients (36 atoms, 72 k-points, spin-polarised): 7.8 min on 16 vCPUs (Intel Xeon).", "r²SCAN single point, 3 runs (36 atoms, spin-polarised): from 54 s (20 k-points) to 1.8 min (72 k-points) on 16 vCPUs, summing to 4.2 min.", "Together these used 3.2 vCPU-hours."]}}